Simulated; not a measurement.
{"formula": "Y2Ni4Ga3Al", "space_group": "P-4m2", "property": "electric field gradients and quadrupole couplings", "method": {"name": "r²SCAN", "program": "our DFT code", "known_error": "In our tests on 74 crystals, none a known magnet or with a U, 83 quadrupole couplings lay typically 10% from the measured ones, but small ones can be far off, and in four salts with nearly degenerate d orbitals Fe's Mössbauer splittings were mostly 1.6 to 3 times too large."}, "notes": ["The gradients are for atoms at rest. Vzz is the tensor's principal value of largest size. A coupling is the size of eQVzz/h, for the isotope's tabulated quadrupole moment Q (Stone, IAEA, INDC(NDS)-0833, 2021). A site's number counts its element's sites in the structure's order.", "The gradients are those of the magnetic state, whose order, uneven filling of the orbitals or slight distortion can give a site a gradient or an asymmetry that the structure's symmetry forbids. Where it makes a site's atoms differ, the largest is given. An NQR line leaves out the hyperfine field of that order, which would split it."], "caution": "Some of these results are doubtful; see the notes after them.", "values": {"sites": {"Y": {"Vzz_1e21_V_per_m2": 3.44, "asymmetry": 0.31}, "Ni1": {"Vzz_1e21_V_per_m2": -1.62, "asymmetry": 0.0, "isotope": "61Ni", "quadrupole_coupling_size_MHz": 6.33, "highest_NQR_line_MHz": 3.16}, "Ni2": {"Vzz_1e21_V_per_m2": -1.62, "asymmetry": 0.0, "isotope": "61Ni", "quadrupole_coupling_size_MHz": 6.35, "highest_NQR_line_MHz": 3.18}, "Ni3": {"Vzz_1e21_V_per_m2": -0.74, "asymmetry": 0.17, "isotope": "61Ni", "quadrupole_coupling_size_MHz": 2.88, "highest_NQR_line_MHz": 1.45}, "Ga1": {"Vzz_1e21_V_per_m2": -2.15, "asymmetry": 0.0, "isotope": "69Ga", "quadrupole_coupling_size_MHz": 8.88, "highest_NQR_line_MHz": 4.44}, "Ga2": {"Vzz_1e21_V_per_m2": -1.31, "asymmetry": 0.13, "isotope": "69Ga", "quadrupole_coupling_size_MHz": 5.41, "highest_NQR_line_MHz": 2.71}, "Al": {"Vzz_1e21_V_per_m2": -1.3, "asymmetry": 0.0, "Vzz_axis": "along c", "isotope": "27Al", "quadrupole_coupling_size_MHz": 4.62, "highest_NQR_line_MHz": 1.39}}}, "structure": {"cell": {"a": 4.011, "c": 9.963}, "sites": [["Y", "2g", 0, 0.5, 0.2473], ["Ni", "1a", 0, 0, 0], ["Ni", "1b", 0.5, 0.5, 0], ["Ni", "2g", 0, 0.5, 0.6355], ["Ga", "1c", 0.5, 0.5, 0.5], ["Ga", "2g", 0, 0.5, 0.8725], ["Al", "1d", 0, 0, 0.5]], "relaxed_in": "r²SCAN", "starting_structure": "a calculated one from the Alexandria database"}, "ground_state": {"method": "r²SCAN", "program": "our DFT code", "energy_above_hull_meV_per_atom": 37, "magnetic_order": "antiferromagnetic", "kind_of_order_is_decided_in_this_method": false}, "notes_on_the_results": {"notes": ["By Löwdin's projections, Al's p orbital along the axis of Vzz holds 0.90 electrons, and the two across it 0.73 each on average. These counts move charge from anions to cations, so they compare only between sites with like neighbours, and to about 0.03 electron. In our tests an imbalance of under 0.2 electron followed the gradient poorly.", "The gradient at Ni1, Ni2 and Ni3 is less sure than the known error says. In our repeats of gradients over 0.3 × 10²¹ V/m² that passed our other checks, our DFT code's and VASP's sizes differed by over a quarter at 17 of 48 sites of Ni and 12 of 44 of Ir, against 4% of all others.", "At Y, Ni1, Ni2, Ni3, Ga1 and Ga2, a coarser mesh of k-points may change the gradient by up to a quarter, or by 0.04 × 10²¹ V/m² where it is small.", "The remaining notes are on the crystal's structure and ground state.", "The magnetic order is undecided, since the lowest states are too close to rank with confidence. DFT often gives a metal weak moments that the real one lacks, so this one's may not be real."]}, "run_times": {"this_property": ["Our DFT code, r²SCAN single point with electric field gradients, 2 runs (20 atoms, spin-polarised): 38 s (288 k-points) and 88 s (576 k-points) on 16 vCPUs (AMD EPYC).", "Our DFT code, r²SCAN single point (20 atoms, 288 k-points, spin-polarised): 60 s on 16 vCPUs (AMD EPYC).", "Together these used 50 vCPU-minutes."]}}